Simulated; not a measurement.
{"formula": "NbO(PO4)", "space_group": "P4/n", "property": "large polarons", "method": {"name": "r²SCAN, by Fröhlich's model and Feynman's solution of it, from the band masses, the Born charges and the vibrations at Γ", "program": "dft", "known_error": "In our tests on six simple semiconductors and halides, the electrons' coupling lay within 20% of the value that follows from measurements in five (listed by Devreese, arXiv:cond-mat/0004497) and was half of it in CuCl (whose measured phonon we took from memory), and holes, edges of d or f bands and compounds of Pb, Bi or Po weren't tested."}, "notes": ["Masses are in electron masses, at the polar phonons' energy from each band edge, and α is the Fröhlich coupling. The model leaves out short-range forces, which can trap a carrier whatever its α.", "Here k is in the reciprocal vectors of the cell that is given.", "The remaining notes are on the crystal's structure and ground state.", "In a wide-gap oxide of Ti, V, Nb, Ta, Mo or W, the gap in r²SCAN is typically 0 to 15% below the measured edge of absorption, by our tests."], "structure": {"origin_choice": 2, "cell": {"a": 6.419, "c": 4.103}, "sites": [["Nb", "2c", 0.25, 0.25, 0.2813], ["P", "2a", 0.25, 0.75, 0], ["O", "2c", 0.25, 0.25, 0.7098], ["O", "8g", 0.0561, 0.7302, 0.786]], "relaxed_in": "r²SCAN", "starting_structure": "a measured one from the Crystallography Open Database"}, "values": {"electron_frohlich_coupling": 3.47, "electron_polaron_binding_meV": 339, "electron_polaron_mass_m_e": 6.2, "hole_frohlich_coupling": null, "hole_polaron_binding_meV": null, "hole_polaron_mass_m_e": null, "mean_longitudinal_polar_phonon_meV": 93}, "ground_state": {"method": "r²SCAN", "program": "dft", "energy_above_hull_meV_per_atom": 0, "magnetic_order": "none"}, "notes_on_the_results": {"notes": ["ε∞ is 3.81 and ε₀ is 11.1, and 1/ε∞ − 1/ε₀, as a mean over directions, is 0.169. The longitudinal polar modes that screen most lie between 51 and 152 meV. One mean stands for them only roughly.", "Electrons, at M: the conductivity mass is 2.5, and α uses ⟨√m⟩² = 2.8, over 2 bands. Summed over the polar modes, α is 3.47, and with a mean phonon of 93 meV the length √(ħ/2mω) is 3.8 Å. The polaron is bound by 339 meV, and its mass is 6.2. With the band's anisotropy, the coupling is taken to add to the polaron's mass as α = 3.98 would in a round band. The bands' mixing, which is left out, would make the polaron heavier. By direction and band, the masses run from about 1.1 to 6.3 or more, so one mass stands for them only roughly. So heavy a carrier, with so short a length, may really be a small polaron, which this model doesn't describe.", "Holes, at Γ: the conductivity mass is 2.4, and α uses ⟨√m⟩² = 2.5. Summed over the polar modes, α is 3.30, and with a mean phonon of 93 meV the length √(ħ/2mω) is 4.1 Å. The polaron is bound by 321 meV, and its mass is 5.2. So heavy a carrier, with so short a length, may really be a small polaron, which this model doesn't describe. None of these numbers for the holes counts as a value, since in r²SCAN another valley at a point near k = (0.02, 0.45, 0.5), or a flat stretch of the band, lies within 0.05 eV of their edge, and the model leaves that out."]}, "run_times": {"this_property": ["r²SCAN DFPT Γ-point phonons, permittivity and Born charges with their ground state (14 atoms, 54 k-points, further k-points of its own for the field's response): 68 s on 4 vCPUs (Intel Xeon 6975P-C).", "r²SCAN single point with band energies, 4 runs (14 atoms, 54 k-points): from 7 s (bands at 20 k-points) to 12 s (bands at 49 k-points) on 4 vCPUs (AMD EPYC), summing to 38 s.", "Together these used 7.1 vCPU-minutes."]}}